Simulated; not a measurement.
{"formula": "Cs3Tl2Br9", "space_group": "P-3m1", "property": "electric field gradients and quadrupole couplings", "method": {"name": "r²SCAN+rVV10", "program": "dft", "known_error": "In our tests on 74 crystals, 83 quadrupole couplings of various elements lay typically 10% from the measured ones, and within 25% four times in five, though small ones can be far off."}, "notes": ["The gradients are for atoms at rest. Vzz is the tensor's principal value of largest size. A coupling is the size of eQVzz/h, for the isotope's tabulated quadrupole moment Q (Stone, IAEA, INDC(NDS)-0833, 2021). A site's number counts its element's sites in the structure's order.", "Spin–orbit coupling is left out, which can move the gradients at and beside Tl. In our tests it moved some heavy elements' by next to nothing, and Bi's in Bi₂Se₃ by over half.", "We haven't compared a gradient at Tl with measurement, so the known error doesn't cover it."], "caution": "The crystal's structure or ground state is in some doubt; see the notes after the results.", "values": {"sites": {"Cs1": {"Vzz_1e21_V_per_m2": -1.61, "asymmetry": 0.0, "isotope": "133Cs", "quadrupole_coupling_size_MHz": 0.133, "highest_NQR_line_MHz": 0.029}, "Cs2": {"Vzz_1e21_V_per_m2": 1.13, "asymmetry": 0.0, "isotope": "133Cs", "quadrupole_coupling_size_MHz": 0.094, "highest_NQR_line_MHz": 0.02}, "Tl": {"Vzz_1e21_V_per_m2": 12.5, "asymmetry": 0.0}, "Br1": {"Vzz_1e21_V_per_m2": 36.3, "asymmetry": 0.01, "Vzz_axis": "towards a neighbouring Tl", "isotope": "79Br", "quadrupole_coupling_size_MHz": 271, "highest_NQR_line_MHz": 136}, "Br2": {"Vzz_1e21_V_per_m2": 37.2, "asymmetry": 0.01, "Vzz_axis": "towards a neighbouring Tl", "isotope": "79Br", "quadrupole_coupling_size_MHz": 278, "highest_NQR_line_MHz": 139}}}, "structure": {"cell": {"a": 7.738, "c": 9.486}, "sites": [["Cs", "1a", 0, 0, 0], ["Cs", "2d", "1/3", "2/3", 0.3364], ["Tl", "2d", "1/3", "2/3", 0.8057], ["Br", "3e", 0.5, 0, 0], ["Br", "6i", 0.1616, 0.8384, 0.6674]], "relaxed_in": "r²SCAN+rVV10", "starting_structure": "a calculated one from the Materials Project"}, "ground_state": {"method": "r²SCAN+rVV10", "program": "dft", "energy_above_hull_meV_per_atom": 7, "magnetic_order": "none"}, "notes_on_the_results": {"notes": ["By Löwdin's projections, Br1's p orbital along the axis of Vzz holds 1.57 electrons, and the two across it 1.88 each on average; Br2's p orbital along the axis of Vzz holds 1.56 electrons, and the two across it 1.87 each on average. These counts move charge from anions to cations, so they compare only between sites with like neighbours, and to about 0.03 electron. In our tests such counts followed large changes of a gradient, but not always those of about 10%.", "The remaining notes are on the crystal's structure and ground state.", "The crystal lies 7 meV per atom above another structure of this formula, one built by analogy with a form of Cs₃Tl₂Cl₉, in space group R-3c.", "In r²SCAN+rVV10, a gap as narrow as this crystal's is often half the real one, or less."]}, "run_times": {"this_property": ["r²SCAN+rVV10 single point with electric field gradients (14 atoms, 100 k-points): 54 s on 4 vCPUs (Intel Xeon).", "r²SCAN+rVV10 single point (14 atoms, 100 k-points): 21 s on 4 vCPUs (Intel Xeon).", "Together these used 5.0 vCPU-minutes."]}}